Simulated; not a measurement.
{"material": "amorphous SiO₂/largely crystalline HfO₂ with an oxide layer of 50% Mg and 50% Sr", "family": "dipole layers between amorphous silica and largely crystalline hafnia", "design": {"dopant": "Mg", "codopant": "Sr", "share": 50}, "added_cations_1e14_per_cm2": {"Mg": 3.63, "Sr": 3.63}, "method": "Learned potentials made this structure. NEP89 quenched the two films, and PET-MAD relaxed them, and then, with every mass set to 25 u, melted the middle of the stack at 5000 K, held it at 3200 K for 4.5 ps, cooled it to 1400 K in 9 ps and then to 100 K, and relaxed it. r²SCAN at 500 eV (PAW, Γ point, dipole correction) then relaxed it for up to 12 steps, towards 0.12 eV/Å. Atoms tagged 0 stayed where the potentials put them, and those tagged 2 moved as one body. The undoped stacks' and crystalline oxides' values were calculated beforehand in the DFT code, with the same PAW files. A threshold shift is the vacuum step of a blank, which is the same stack with a layer of HfO₂, less this stack's.", "check_against_measurements": "This method missed its check: for six elements, differences between mean shifts were 0.32 V off, where 0.25 was allowed and predicting no change gives 0.44. That supports a large change's direction, and not its size. The other quantities are unchecked. Measured with Sr alone, in other stacks: the most negative of five caps of unknown dose (Kirsch et al., Applied Physics Letters, 2008), whose shifts were 0.25 to 0.6 V in size (Sivasubramani et al., VLSI Symposium 2007).", "limits": "There is no silicon channel, gate metal or fixed charge, and the layer was put at the interface by hand. The potentials have no explicit long-range electrostatics. PET-MAD's energies favour large dipoles more than r²SCAN's do, so it probably exaggerates differences between layers. The slab's free faces can set its gap. The melt's height is fixed by an assumed volume for each oxide, which the added thickness mostly repeats.", "note": "This is one small glass. Its step scatters from glass to glass by 0.6 to 1.2 V, depending on the layer, so only the mean of many is a prediction. A state's shares are as the DFT code divides it among the atoms, and another division would give other shares.", "zero_of_the_shifts": "The blank only adds HfO₂ to HfO₂, which should shift nothing, yet its vacuum step lies 0.26 ± 0.05 V from that of the stack with no layer, for an unknown cause. So the zero of these shifts is unsure by about that much, and those from the blank were mostly more negative than the measured ones.", "threshold_shift_of_all_cells_V": {"mean": -0.717, "standard_error": 0.08, "cells": 128, "mean_from_the_stack_with_no_layer": -0.452}, "r2SCAN": {"vacuum_step_hafnia_less_silica_eV": -0.903, "slab_gap_eV": 4.01, "highest_filled_state_shares": {"O": 0.94, "Si": 0.05, "Hf": 0.0, "Sr": 0.01, "Mg": 0.0}, "lowest_empty_state_shares": {"O": 0.4, "Si": 0.0, "Hf": 0.6, "Sr": 0.0, "Mg": 0.0}, "threshold_shift_V": -0.485, "largest_force_left_eV_per_angstrom": 0.094, "dopants": {"Mg": {"effective_coordination_number": 4.14, "oxygen_bond_angstrom": 1.992, "share_of_its_oxygens_on_Si": 0.62, "share_of_its_oxygens_on_Hf": 0.56}, "Sr": {"effective_coordination_number": 5.26, "oxygen_bond_angstrom": 2.51, "share_of_its_oxygens_on_Si": 0.6, "share_of_its_oxygens_on_Hf": 0.45}}, "Si_O_Si_bridges": 40, "oxygens_on_one_Si": 15, "O_O_bonds": 0}, "structure_from_the_learned_potentials": {"cell_angstrom": [10.5, 10.5, 28.0], "elements": "O O O Si O O Si Si O O O O O O Si O O Si Si O O O Si O O Si Si Si Si O O O Si Si O O O O O O O O O Si O Si O O O O O O Si Si Si O Si O Si O Si O O Si O Si Si O O O O O O O Hf O O O Hf O O O Hf O O O O Hf Hf Hf O Hf Hf Hf O Hf Hf O Hf O Hf Hf O O O Hf Hf O O O O O Hf O O O Hf O O O Hf Hf O Hf O Hf Hf O O O O O O O O O Hf O O O O O O O Sr Mg Mg O O O O Sr O Sr Mg Mg O O Sr O", "tags": "0010101110110011100001100000111101010111100011001100110001111111000011002121222112111212221121211121112122122111121222122221211111122211222212121111111111111111", "positions_angstrom": [[1.993, 1.491, 8.634], [4.124, 2.274, 7.237], [5.656, 1.058, 14.274], [9.264, 4.665, 5.713], [8.811, 9.067, 9.869], [5.684, 2.677, 5.206], [5.032, 9.038, 8.945], [5.928, 2.283, 13.236], [7.875, 0.969, 9.774], [8.797, 4.752, 7.267], [9.548, 10.106, 17.441], [1.527, 5.833, 9.497], [2.145, 7.383, 7.697], [10.11, 0.345, 8.389], [5.845, 6.134, 9.452], [3.557, 0.608, 11.461], [3.198, 3.558, 9.572], [0.971, 0.713, 7.626], [4.201, 2.12, 5.631], [4.209, 0.537, 5.269], [8.827, 8.846, 5.722], [4.818, 3.386, 12.921], [8.69, 10.358, 8.934], [0.707, 1.694, 6.344], [6.186, 9.282, 5.702], [2.077, 8.446, 6.464], [9.853, 7.606, 6.032], [4.667, 9.713, 6.09], [6.874, 0.527, 10.946], [4.241, 5.871, 9.58], [8.945, 4.442, 12.121], [6.628, 4.946, 8.607], [0.854, 7.152, 8.662], [9.465, 3.34, 11.041], [7.365, 2.613, 7.336], [6.272, 1.788, 11.703], [4.688, 10.034, 7.678], [3.735, 8.828, 9.914], [9.448, 7.617, 12.015], [0.649, 8.196, 9.927], [7.693, 10.188, 12.055], [10.065, 7.369, 7.658], [2.804, 2.816, 5.058], [7.881, 3.848, 8.254], [5.726, 10.031, 10.231], [9.058, 0.44, 12.617], [1.689, 9.894, 7.069], [1.978, 3.761, 7.335], [0.465, 3.396, 10.62], [7.706, 6.179, 13.731], [3.549, 8.567, 5.789], [7.71, 10.076, 7.726], [4.181, 9.719, 11.228], [2.896, 5.101, 10.107], [2.926, 2.761, 8.204], [8.186, 3.61, 5.04], [1.425, 3.113, 5.95], [5.833, 7.668, 8.669], [1.436, 10.082, 15.565], [10.301, 10.062, 11.875], [3.424, 4.228, 13.201], [9.288, 1.919, 11.981], [8.852, 0.36, 14.201], [9.97, 8.674, 10.967], [9.304, 6.249, 5.296], [7.235, 2.443, 5.714], [7.643, 9.903, 6.115], [7.726, 0.898, 5.423], [8.518, 3.466, 9.676], [3.036, 5.012, 11.753], [0.268, 4.088, 5.379], [0.856, 7.983, 5.481], [8.276, 4.852, 22.908], [1.264, 6.319, 17.622], [1.732, 3.1, 22.532], [4.329, 6.842, 17.251], [8.274, 1.353, 22.904], [0.261, 10.101, 21.147], [9.647, 8.35, 21.433], [9.371, 1.318, 19.312], [1.373, 3.386, 17.349], [0.259, 3.102, 21.145], [5.423, 8.535, 17.137], [0.805, 1.136, 15.617], [9.44, 4.851, 19.139], [2.984, 10.108, 20.949], [4.205, 8.427, 19.294], [1.733, 10.101, 22.534], [1.733, 6.599, 22.528], [6.984, 6.6, 22.536], [6.857, 1.345, 19.195], [2.87, 3.018, 18.729], [4.399, 8.352, 21.43], [2.88, 10.057, 18.875], [3.027, 8.353, 22.9], [8.068, 10.1, 18.784], [0.245, 8.264, 17.656], [9.389, 8.348, 19.322], [6.98, 3.1, 22.533], [0.402, 8.788, 15.536], [7.937, 3.107, 18.709], [10.183, 4.873, 17.044], [0.584, 1.352, 22.96], [1.658, 1.32, 19.025], [3.027, 4.85, 22.898], [9.647, 1.351, 21.433], [0.19, 1.352, 17.673], [5.836, 8.354, 22.96], [5.509, 3.1, 21.142], [6.851, 10.377, 17.022], [4.149, 1.333, 19.339], [1.687, 8.368, 19.095], [5.469, 1.317, 17.721], [2.986, 6.602, 20.944], [4.112, 2.78, 17.211], [5.511, 6.602, 21.146], [4.394, 1.35, 21.433], [0.586, 4.853, 22.958], [3.66, 4.845, 19.211], [8.235, 10.101, 20.949], [6.982, 10.101, 22.532], [9.645, 4.851, 21.433], [8.277, 8.351, 22.906], [8.561, 4.489, 14.291], [0.586, 8.348, 22.959], [8.069, 6.503, 18.849], [2.977, 6.717, 18.739], [8.197, 4.888, 16.186], [3.879, 5.262, 14.341], [6.956, 8.181, 18.44], [9.286, 6.869, 17.201], [8.234, 6.601, 20.95], [0.261, 6.6, 21.138], [5.835, 4.851, 22.957], [1.622, 9.988, 17.241], [9.41, 2.886, 17.315], [4.398, 4.85, 21.428], [5.833, 1.35, 22.959], [2.98, 3.096, 20.945], [3.026, 1.352, 22.908], [7.226, 2.961, 14.036], [8.231, 3.104, 20.948], [10.471, 4.383, 15.076], [5.513, 10.102, 21.14], [5.454, 4.7, 16.486], [8.206, 6.192, 11.783], [1.42, 3.018, 15.266], [6.511, 6.35, 10.896], [5.763, 8.441, 15.209], [4.252, 10.166, 17.308], [4.659, 8.933, 12.51], [8.664, 8.314, 14.617], [2.731, 9.986, 14.692], [5.321, 6.769, 13.166], [7.428, 1.273, 15.38], [4.594, 9.876, 14.257], [2.286, 3.161, 13.581], [6.815, 2.595, 16.946], [1.593, 1.71, 11.694], [6.871, 4.896, 18.711]]}, "structure_after_r2SCAN": {"cell_angstrom": [10.5, 10.5, 28.0], "elements": "O O O Si O O Si Si O O O O O O Si O O Si Si O O O Si O O Si Si Si Si O O O Si Si O O O O O O O O O Si O Si O O O O O O Si Si Si O Si O Si O Si O O Si O Si Si O O O O O O O Hf O O O Hf O O O Hf O O O O Hf Hf Hf O Hf Hf Hf O Hf Hf O Hf O Hf Hf O O O Hf Hf O O O O O Hf O O O Hf O O O Hf Hf O Hf O Hf Hf O O O O O O O O O Hf O O O O O O O Sr Mg Mg O O O O Sr O Sr Mg Mg O O Sr O", "tags": "0010101110110011100001100000111101010111100011001100110001111111000011002121222112111212221121211121112122122111121222122221211111122211222212121111111111111111", "positions_angstrom": [[1.993, 1.491, 8.634], [4.124, 2.274, 7.237], [5.357, 1.122, 14.065], [9.264, 4.665, 5.713], [8.788, 9.033, 9.81], [5.684, 2.677, 5.206], [5.023, 8.96, 8.852], [5.703, 2.296, 12.997], [7.848, 0.956, 9.741], [8.797, 4.752, 7.267], [9.248, 10.197, 16.968], [1.45, 5.791, 9.422], [2.145, 7.383, 7.697], [10.11, 0.345, 8.389], [5.778, 6.122, 9.29], [3.405, 0.669, 10.976], [3.21, 3.576, 9.552], [0.971, 0.713, 7.626], [4.201, 2.12, 5.631], [4.209, 0.537, 5.269], [8.827, 8.846, 5.722], [4.642, 3.423, 12.629], [8.692, 10.355, 8.92], [0.707, 1.694, 6.344], [6.186, 9.282, 5.702], [2.077, 8.446, 6.464], [9.853, 7.606, 6.032], [4.667, 9.713, 6.09], [6.767, 0.482, 10.82], [4.174, 5.88, 9.36], [8.86, 4.462, 12.002], [6.607, 4.911, 8.553], [0.854, 7.152, 8.662], [9.454, 3.306, 11.022], [7.365, 2.613, 7.336], [6.07, 1.724, 11.508], [4.688, 10.034, 7.678], [3.703, 8.705, 9.768], [9.332, 7.572, 11.944], [0.637, 8.172, 9.946], [7.554, 10.144, 11.95], [10.065, 7.369, 7.658], [2.804, 2.816, 5.058], [7.881, 3.848, 8.254], [5.671, 9.948, 10.117], [8.902, 0.42, 12.524], [1.689, 9.894, 7.069], [1.978, 3.761, 7.335], [0.474, 3.264, 10.691], [7.383, 6.179, 13.478], [3.549, 8.567, 5.789], [7.71, 10.076, 7.726], [4.018, 9.759, 10.992], [2.861, 5.123, 9.978], [2.926, 2.761, 8.204], [8.186, 3.61, 5.04], [1.425, 3.113, 5.95], [5.825, 7.621, 8.476], [1.083, 10.233, 15.064], [10.169, 10.038, 11.839], [3.302, 4.302, 12.992], [9.14, 1.905, 11.939], [8.616, 0.34, 14.084], [9.908, 8.635, 10.936], [9.304, 6.249, 5.296], [7.235, 2.443, 5.714], [7.643, 9.903, 6.115], [7.726, 0.898, 5.423], [8.551, 3.451, 9.637], [2.996, 5.195, 11.611], [0.268, 4.088, 5.379], [0.856, 7.983, 5.481], [7.953, 4.941, 22.4], [0.977, 6.42, 17.169], [1.409, 3.188, 22.024], [3.995, 6.935, 16.788], [7.951, 1.442, 22.396], [-0.063, 10.19, 20.639], [9.324, 8.439, 20.925], [9.047, 1.41, 18.816], [1.053, 3.52, 16.956], [-0.065, 3.191, 20.637], [5.113, 8.6, 16.756], [0.466, 1.291, 15.134], [9.15, 4.947, 18.669], [2.66, 10.196, 20.441], [3.91, 8.546, 18.78], [1.41, 10.189, 22.026], [1.41, 6.688, 22.02], [6.66, 6.689, 22.028], [6.53, 1.434, 18.714], [2.569, 3.102, 18.257], [4.076, 8.441, 20.922], [2.574, 10.172, 18.358], [2.704, 8.441, 22.392], [7.764, 10.186, 18.313], [-0.043, 8.393, 17.172], [9.094, 8.439, 18.824], [6.656, 3.189, 22.025], [0.121, 8.896, 15.06], [7.619, 3.196, 18.215], [9.936, 5.004, 16.672], [0.261, 1.44, 22.452], [1.348, 1.409, 18.55], [2.704, 4.939, 22.39], [9.323, 1.439, 20.925], [-0.13, 1.443, 17.21], [5.512, 8.443, 22.453], [5.186, 3.188, 20.634], [6.552, 10.441, 16.599], [3.843, 1.406, 18.828], [1.396, 8.496, 18.593], [5.148, 1.401, 17.221], [2.662, 6.691, 20.436], [3.768, 2.842, 16.716], [5.188, 6.691, 20.638], [4.071, 1.439, 20.925], [0.263, 4.942, 22.45], [3.365, 4.933, 18.699], [7.911, 10.19, 20.441], [6.659, 10.19, 22.024], [9.322, 4.94, 20.925], [7.954, 8.439, 22.398], [8.247, 4.533, 14.067], [0.263, 8.437, 22.451], [7.764, 6.559, 18.335], [2.666, 6.812, 18.262], [7.885, 5.008, 15.978], [3.77, 5.306, 14.141], [6.665, 8.239, 17.997], [9.026, 7.017, 16.693], [7.91, 6.69, 20.442], [-0.062, 6.689, 20.631], [5.511, 4.939, 22.449], [1.33, 10.138, 16.721], [9.106, 2.949, 16.816], [4.075, 4.939, 20.92], [5.51, 1.439, 22.451], [2.657, 3.185, 20.437], [2.702, 1.441, 22.4], [7.02, 2.948, 13.751], [7.908, 3.193, 20.44], [10.176, 4.525, 14.724], [5.19, 10.19, 20.632], [5.124, 4.813, 16.15], [8.073, 6.188, 11.602], [1.125, 3.179, 14.93], [6.386, 6.401, 10.741], [5.497, 8.472, 14.854], [3.935, 10.246, 16.741], [4.385, 9.065, 12.348], [8.28, 8.316, 14.404], [2.327, 10.243, 14.091], [5.056, 6.859, 12.845], [7.203, 1.304, 15.094], [4.255, 9.977, 14.066], [2.149, 3.271, 13.367], [6.491, 2.7, 16.51], [1.491, 1.51, 11.849], [6.544, 4.972, 18.352]]}, "run_times": ["melt and quench of 2 cells with the learned potential PET-MAD, 64 runs (160 atoms): 1,977 to 6,755 s each on 4 vCPUs (AMD EPYC, Intel Xeon).", "r²SCAN relaxation, 128 runs (160 atoms): 87 to 1,146 s each on 16 vCPUs (AMD EPYC, Intel Xeon).", "HSE06 single point, 4 runs (160 atoms): 406 to 487 s each on 16 vCPUs (AMD EPYC)."]}